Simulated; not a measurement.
{"formula": "Hg3ZrSe2Br6", "space_group": "P2_1/c", "property": "band gap under pressure", "method": {"name": "r²SCAN+rVV10, from cells of slightly less and more volume with the shape and atoms relaxed, at 0 K", "program": "dft", "known_error": "In our tests of r²SCAN on nine mostly stiff crystals without moments, the gap's dE/d ln V was on average 1.0 eV from the measured one and its dE/dP 7 meV per GPa, though a soft crystal's error per GPa can be many times that."}, "notes": ["Its molecules, chains or layers are only weakly bound to one another, so the modulus, and any slope per GPa, is rough.", "The slopes leave out spin–orbit coupling, which can change them.", "The remaining notes are on the crystal's structure and ground state.", "The gap of a halide in r²SCAN+rVV10 is typically 25 to 35% too narrow, by our tests."], "caution": "Some of these results are doubtful; see the notes after them.", "values": {"gap_slope_with_pressure_meV_per_GPa": -34.3, "gap_slope_with_log_volume_eV": 0.8, "least_direct_gap_slope_with_log_volume_eV": null, "hydrostatic_bulk_modulus_GPa": 23.3}, "structure": {"cell": {"a": 6.949, "b": 7.567, "c": 13.576, "beta": 92.65}, "sites": [["Hg", "2a", 0, 0, 0], ["Hg", "4e", 0.0067, 0.1931, 0.2645], ["Zr", "2d", 0.5, 0, 0.5], ["Se", "4e", 0.1702, 0.5451, 0.6687], ["Br", "4e", 0.1724, 0.6456, 0.9378], ["Br", "4e", 0.3557, 0.0547, 0.6729], ["Br", "4e", 0.3688, 0.1953, 0.9342]], "relaxed_in": "r²SCAN+rVV10", "starting_structure": "a measured one from the Crystallography Open Database"}, "ground_state": {"method": "r²SCAN+rVV10", "program": "dft", "energy_above_hull_meV_per_atom": 0, "band_gap_eV": 2.39, "band_gap_with_spin_orbit_eV": 2.35, "magnetic_order": "none"}, "notes_on_the_results": {"notes": ["With 2% less and more volume (steps of 0.02 in ln V), and the shape and atoms relaxed, the pressure changes by +0.50 and −0.43 GPa, which is a bulk modulus of 23.3 GPa. Each 1% of volume changes a by 0.38%, b by 0.46% and c by 0.14%, and the angles too.", "The r²SCAN+rVV10 gap changes by −18 meV when squeezed and by +13 meV when stretched, so dE/d ln V is 0.80 eV and dE/dP is −34.3 meV per GPa.", "The least direct gap changes by +9 meV when squeezed and by −38 meV when stretched. Those make no single slope. The squeezed side alone gives a dE/d ln V of −0.45 eV and the stretched side −1.88, and neither counts as a result.", "A slope of under 1 eV in the volume is within the method's error, so even its sign is unsure."]}, "run_times": {"this_property": ["r²SCAN+rVV10 relaxation in a fixed cell, 7 runs (24 atoms, 75 k-points): from 22 s (1 step) to 67 s (5 steps) on 16 vCPUs (AMD EPYC), summing to 5.7 min.", "r²SCAN+rVV10 single point with band energies, 3 runs (24 atoms, 18 k-points, bands at 41 k-points): 19 to 23 s each on 16 vCPUs (AMD EPYC), summing to 62 s.", "Together these used 1.8 vCPU-hours."]}}